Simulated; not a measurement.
{"formula": "Hf3Zr5N8", "space_group": "R-3m", "property": "surface energy and work function", "of": {"face": "(0 1 -1 2)", "terminations": ["HfZr3N4, with Hf2Zr2N4 at 2.28 Å beneath it as cut", "Hf2Zr2N4, with HfZr3N4 at 2.28 Å beneath it as cut"]}, "method": {"name": "r²SCAN on a slab", "program": "dft", "known_error": "In our r²SCAN tests, work functions were 0.2 eV too low on average and up to 0.7 (37 faces of 16 crystals), and five elements' mean surface energies within 21% of measurement; compounds' are untested."}, "notes": ["The surface stress is rough: in our test on one face of a metal, it went from 0.8 to 1.9 N/m with the mesh and the thickness.", "The cut breaks 19.2 Hf–Zr (3.22 to 3.23 Å), 14.4 Zr–Zr (3.22 to 3.23 Å), 12.0 Zr–N (2.28 to 2.32 Å), 7.2 Hf–N (2.25 Å) and 4.8 Hf–Hf (3.22 Å) bonds per nm², for the two new faces together.", "The slab's two sides differ, so its energy and stress are their means, and any pair of numbers is in the order of the terminations.", "The slab is bare and stoichiometric. A learned potential (PET-OMat) chose its cut and starting positions, from which r²SCAN relaxed it, with its middle held. A reconstruction may have been missed, and no other thickness was tried.", "The values leave out spin–orbit coupling."], "values": {"mean_surface_energy_J_per_m2": 1.62, "work_function_eV": [2.04, 2.13], "mean_tensile_surface_stress_averaged_over_directions_N_per_m": 3.5, "outer_atoms_move_out_from_slab_middle_A": [{"N": 0.05, "Zr": -0.12, "Hf": -0.12}, {"N": 0.06, "Zr": -0.13, "Hf": -0.12}]}, "structure": {"cell": {"a": 6.449, "c": 15.844}, "sites": [["Hf", "9d", 0.5, 0, 0.5], ["Zr", "3a", 0, 0, 0], ["Zr", "3b", 0, 0, 0.5], ["Zr", "9e", 0.5, 0, 0], ["N", "6c", 0, 0, 0.2462], ["N", "18h", 0.1641, 0.8359, 0.0859]], "relaxed_in": "r²SCAN", "starting_structure": "a calculated one from the Alexandria database", "slab": {"atoms": 48, "thickness_A": 13.7, "surface_cell": {"a": 6.45, "b": 6.46, "gamma": 90.0}}}, "ground_state": {"method": "r²SCAN", "program": "dft", "energy_above_hull_meV_per_atom": 41, "magnetic_order": "none"}, "run_times": {"this_property": ["The learned potential PET-OMat, first guess at the structure, which DFT may not use (16 atoms): 7 s on 4 vCPUs (AMD EPYC).", "The learned potential PET-OMat, screening and relaxations of candidate slabs, 3 runs (at most 112 atoms): from 38 s (1 face) to 77 s (13 faces) on 16 vCPUs (AMD EPYC), summing to 2.6 min.", "r²SCAN relaxation in a fixed cell (48 atoms, 36 k-points, cell with vacuum, 5 steps): 6 s on one H100 GPU.", "r²SCAN single point (48 atoms, 81 k-points, cell with vacuum): 5 s on one H100 GPU.", "r²SCAN single point (16 atoms, 1,215 k-points): 3.8 min on 4 vCPUs (Intel Xeon Platinum 8488C).", "r²SCAN relaxation in a fixed cell, 2 runs (32 atoms, 36 k-points, cell with vacuum, 5 steps): 38 to 58 s each on 16 vCPUs (AMD EPYC).", "r²SCAN single point, 4 runs: from 19 s (16 atoms, 1,053 k-points) to 67 s (32 atoms, 81 k-points, cell with vacuum) on 16 vCPUs (AMD EPYC), summing to 2.6 min.", "Together these used 2.1 vCPU-hours and 11 s of an H100.", "These runs were for 3 cuts of its faces together."]}}